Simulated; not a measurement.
{"material": "amorphous Al₀.₇Nd₀.₃O₁.₅ on monolayer WS₂", "family": "amorphous insulators on monolayer channels", "design": {"channel": "WS2", "host": "Al", "guest": "Nd", "share": 0.3, "nitrogen": 0}, "what": "one periodic stack of amorphous Al₀.₇Nd₀.₃O₁.₅ and monolayer WS₂, with two interfaces", "formula": "Al35Nd15W12H8O79S24", "method": "A stack is periodic, with one perfect trigonal prismatic sheet of 12 formula units between the two faces of a film of the insulator. The film was melted and quenched alone by the learned potential PET-MAD, with every mass set to 25 u, and four hydrogens on each face, which extra anions balance (two H₂O in an oxide). Restraints kept it within 21 Å, the anions apart, and each hydrogen on an anion near its face. That potential, with D3's dispersion, laid the sheet on the film and set the stack's height. Then r²SCAN+rVV10 relaxed its atoms for up to about eight steps at Γ, and r²SCAN at one other k-point lined up the sheet and the film's middle by the potentials at their atoms. The insulator's edges are medians over 6 cells of the glass alone, which PET-MAD quenched and r²SCAN relaxed. They are from PBE0 with 1/ε∞ of exact exchange, in one snapshot of PET-MAD's zero-point and 300 K vibrations. The sheet is cut from the 2H crystal, as r²SCAN+rVV10 relaxes that. Its edges are the free sheet's in HSE06, each moved as spin–orbit coupling moves r²SCAN's. The code is our DFT code, but for the crystal, the spin–orbit shifts and the glass's ε∞, which are VASP's.", "check_against_measurements": {"summary": "This method failed its check, against 20 barriers for holes by photoemission on MoS₂ and WS₂ of one or more layers. A change of insulator was 1.31 eV off (root mean square), where 0.5 was allowed and predicting no change gives 1.28. The values were 1.0 eV off, and the worst, one each of TiO₂ and ZnO, 2.5 eV. Three changes of channel on silica were 0.95 eV off, against 0.57. Six conduction edges by internal photoemission were from 0.4 eV too low to 1.4 eV too high. These figures are from before hydrogen was tethered to the anions in the melt. The channel's gap, which the barrier for electrons subtracts, is unchecked, as are the density, the permittivity and the bonds.", "properties": {}}, "known_limit": "Where our DFT code holds a lanthanide's 4f shell in the core, it uses pslibrary's PAW files with an added f projector. That projector was set by agreement with VASP, so a repeat in VASP isn't wholly independent.", "caveats": ["The barriers rest on the dipoles of the film's faces, which the potential and the assumed amount of hydrogen set, and the standard errors leave that out. The potential feels no long-range field, and nothing keeps a film unpolarised. So a stack's barriers are for the film's middle, between faces whose own can differ by 2 eV. An insulator that is grown on a sheet may meet it quite differently, and its screening of the sheet's gap isn't included.", "A stack has a gap if r²SCAN gives it over 0.3 eV at its one k-point. The others are averaged in, and the mean is unsound if they are the majority.", "The learned potential treated Nd as La. DFT has Nd with its 4f shell in the core, so the edges leave out any 4f levels.", "By our own rule, a cell is partly crystallised if its cations' strongest Bragg peak is over half a perfect crystal's. Glassy ones have 0.15 to 0.4 of it, and some lie between.", "The hybrid's gaps of these glasses can miss those of real films by about 2 eV either way. Silica's is 9.9 eV against a measured 8.9 (Afanas'ev and Stesmans, 2000).", "The quick quench leaves defects in some films, such as molecules of water, or silicon with under four anions."], "against_photoemission": "This very pair wasn't compared. In the check's Al₂O₃ on monolayer WS₂, the barrier for holes is 0.32 eV above one group's measured value. This design may miss by another amount.", "this_stack": {"electron_barrier_ev": 3.104, "hole_barrier_ev": 1.14, "r2scan_gap_at_one_k_point_ev": 1.91}, "mean_of_all_stacks": {"electron_barrier_ev": 2.487, "hole_barrier_ev": 1.757, "percent_with_a_gap": 100.0}, "partly_crystallised": false, "strongest_bragg_peak_of_the_cations": 0.212, "closest_pair_across_without_hydrogen": {"atoms": "S–O", "angstrom": 2.76}, "hydrogens_on_no_anion": 0, "oxygens_with_two_or_more_hydrogens": 1, "quench_ps": 15.0, "structure_from_learned_potential": {"lattice_angstrom": [[10.97, 0.0, 0.0], [-5.485, 9.5, 0.0], [0.0, 0.0, 25.041]], "sites_fractional": [["W", 0.1525, 0.6686, 0.0499], ["S", 0.8205, 0.3366, 0.9854], ["S", 0.8194, 0.3359, 0.1108], ["W", 0.321, 0.0043, 0.0494], ["S", 0.987, 0.6685, 0.987], ["S", 0.985, 0.6688, 0.1115], ["W", 0.1523, 0.1691, 0.0481], ["S", 0.8205, 0.8351, 0.9856], ["S", 0.8186, 0.8353, 0.1096], ["W", 0.3181, 0.5009, 0.0483], ["S", 0.9865, 0.1696, 0.9854], ["S", 0.9855, 0.1686, 0.1107], ["W", 0.4879, 0.8359, 0.0492], ["S", 0.1523, 0.5043, 0.9862], ["S", 0.1525, 0.5012, 0.1113], ["W", 0.4857, 0.3349, 0.048], ["S", 0.1538, 0.0014, 0.9859], ["S", 0.1522, 0.003, 0.111], ["W", 0.653, 0.6678, 0.0474], ["S", 0.319, 0.3357, 0.9856], ["S", 0.3191, 0.3352, 0.1106], ["W", 0.8209, 0.0034, 0.0475], ["S", 0.486, 0.6691, 0.9863], ["S", 0.4861, 0.6664, 0.11], ["W", 0.6529, 0.1707, 0.0479], ["S", 0.3227, 0.837, 0.9895], ["S", 0.3204, 0.8368, 0.112], ["W", 0.8198, 0.502, 0.0484], ["S", 0.4853, 0.1681, 0.9856], ["S", 0.4873, 0.1705, 0.1111], ["W", 0.9868, 0.8349, 0.0485], ["S", 0.6534, 0.5014, 0.9854], ["S", 0.6526, 0.5019, 0.11], ["W", 0.9859, 0.3352, 0.0484], ["S", 0.6527, 0.0021, 0.9858], ["S", 0.6551, 0.0052, 0.1091], ["O", 0.8435, 0.5055, 0.8586], ["O", 0.2486, 0.1109, 0.5514], ["Nd", 0.9016, 0.4815, 0.5412], ["O", 0.9787, 0.3149, 0.2681], ["O", 0.6315, 0.3517, 0.5864], ["Al", 0.7975, 0.1576, 0.6106], ["O", 0.415, 0.7679, 0.4564], ["O", 0.6743, 0.65, 0.2257], ["Al", 0.3043, 0.1143, 0.7052], ["Al", 0.426, 0.9061, 0.4909], ["Al", 0.4214, 0.6057, 0.8004], ["Al", 0.3662, 0.0127, 0.3931], ["Nd", 0.1732, 0.2538, 0.5933], ["O", 0.3739, 0.8521, 0.5569], ["Al", 0.6848, 0.3298, 0.4015], ["Al", 0.1167, 0.7965, 0.7408], ["O", 0.9377, 0.3628, 0.7727], ["Nd", 0.0539, 0.2575, 0.3913], ["Al", 0.4607, 0.3444, 0.7968], ["Nd", 0.59, 0.1191, 0.2841], ["O", 0.7403, 0.7991, 0.7468], ["O", 0.4843, 0.9186, 0.7431], ["O", 0.8521, 0.085, 0.3306], ["Al", 0.7564, 0.1768, 0.4866], ["O", 0.7512, 0.3164, 0.3389], ["Nd", 0.6403, 0.167, 0.7354], ["O", 0.436, 0.8765, 0.2433], ["Al", 0.4484, 0.8672, 0.8113], ["O", 0.7855, 0.0613, 0.7937], ["O", 0.6208, 0.0286, 0.6098], ["Nd", 0.4656, 0.1272, 0.5842], ["O", 0.8398, 0.8381, 0.8435], ["Al", 0.3214, 0.4337, 0.4699], ["Al", 0.9793, 0.7457, 0.6373], ["Nd", 0.0785, 0.5472, 0.8413], ["O", 0.1727, 0.7606, 0.8915], ["O", 0.2279, 0.9769, 0.7531], ["O", 0.8872, 0.9799, 0.229], ["O", 0.0899, 0.8457, 0.2568], ["O", 0.4535, 0.1287, 0.6761], ["Al", 0.7284, 0.8825, 0.8059], ["Al", 0.762, 0.9038, 0.3413], ["O", 0.6081, 0.8278, 0.3032], ["O", 0.5777, 0.0667, 0.4958], ["Al", 0.2375, 0.7254, 0.5999], ["O", 0.631, 0.4563, 0.3882], ["O", 0.2295, 0.0322, 0.3596], ["O", 0.7291, 0.0872, 0.2291], ["O", 0.3269, 0.5233, 0.8739], ["O", 0.0384, 0.449, 0.3659], ["O", 0.6718, 0.6093, 0.5674], ["O", 0.9986, 0.9743, 0.4284], ["O", 0.8392, 0.8822, 0.5164], ["O", 0.0509, 0.28, 0.8572], ["O", 0.4539, 0.6519, 0.7275], ["Al", 0.5108, 0.7155, 0.4177], ["O", 0.854, 0.1157, 0.4509], ["O", 0.0413, 0.674, 0.4918], ["O", 0.3219, 0.2503, 0.8464], ["O", 0.8406, 0.2435, 0.5483], ["Nd", 0.0265, 0.4512, 0.6817], ["Nd", 0.6774, 0.5009, 0.2923], ["O", 0.3789, 0.7532, 0.6444], ["Al", 0.2797, 0.8855, 0.2544], ["O", 0.3077, 0.6947, 0.796], ["Al", 0.8361, 0.9478, 0.4549], ["O", 0.6113, 0.3317, 0.7846], ["O", 0.362, 0.4395, 0.5391], ["O", 0.3073, 0.312, 0.4214], ["Nd", 0.2195, 0.9733, 0.8487], ["O", 0.8055, 0.2613, 0.6658], ["Al", 0.0019, 0.9474, 0.2652], ["Al", 0.449, 0.3268, 0.386], ["O", 0.0465, 0.7487, 0.3715], ["Nd", 0.633, 0.8474, 0.2113], ["O", 0.1203, 0.1216, 0.2837], ["O", 0.7796, 0.3336, 0.4566], ["O", 0.933, 0.1196, 0.6202], ["O", 0.5365, 0.5291, 0.8059], ["Al", 0.9264, 0.4037, 0.3109], ["O", 0.3921, 0.6542, 0.3641], ["Nd", 0.0834, 0.8996, 0.5201], ["O", 0.5716, 0.7671, 0.5501], ["Al", 0.6869, 0.5068, 0.6215], ["O", 0.4994, 0.58, 0.4599], ["O", 0.0398, 0.7244, 0.8017], ["O", 0.2594, 0.4313, 0.7849], ["O", 0.5549, 0.7931, 0.8296], ["O", 0.1938, 0.3845, 0.6712], ["O", 0.6453, 0.5582, 0.6817], ["O", 0.9032, 0.8633, 0.326], ["O", 0.6412, 0.3301, 0.2318], ["O", 0.174, 0.1125, 0.6645], ["O", 0.3543, 0.0673, 0.2592], ["O", 0.4364, 0.9351, 0.3505], ["Al", 0.2835, 0.1464, 0.2998], ["O", 0.2229, 0.7306, 0.2961], ["Al", 0.2303, 0.3443, 0.8484], ["Al", 0.5253, 0.5948, 0.5313], ["O", 0.4985, 0.1931, 0.3982], ["O", 0.1127, 0.5455, 0.593], ["Al", 0.9514, 0.2176, 0.7973], ["O", 0.1651, 0.4338, 0.4587], ["O", 0.3551, 0.2759, 0.7383], ["O", 0.6663, 0.8159, 0.6416], ["O", 0.9733, 0.7792, 0.7047], ["Nd", 0.7787, 0.6007, 0.7844], ["O", 0.9144, 0.8436, 0.6071], ["O", 0.0516, 0.1777, 0.7523], ["Nd", 0.1711, 0.6435, 0.4235], ["O", 0.1777, 0.6963, 0.7081], ["O", 0.9148, 0.549, 0.285], ["Al", 0.0455, 0.9065, 0.3751], ["Al", 0.4145, 0.7773, 0.3125], ["Al", 0.0543, 0.7064, 0.305], ["O", 0.8715, 0.5651, 0.6272], ["O", 0.4216, 0.9881, 0.8452], ["Al", 0.8925, 0.1337, 0.2604], ["Al", 0.3622, 0.7473, 0.7165], ["O", 0.1404, 0.8123, 0.6053], ["O", 0.3663, 0.599, 0.2593], ["Al", 0.6135, 0.6955, 0.6967], ["Al", 0.5293, 0.8468, 0.6034], ["Al", 0.2178, 0.3146, 0.7298], ["O", 0.6976, 0.8406, 0.4075], ["Nd", 0.9338, 0.986, 0.6906], ["O", 0.4183, 0.3164, 0.3164], ["O", 0.2975, 0.9298, 0.4544], ["Al", 0.7502, 0.8005, 0.5772], ["H", 0.2685, 0.5595, 0.2491], ["H", 0.6739, 0.6057, 0.1921], ["H", 0.3651, 0.5381, 0.2876], ["H", 0.7037, 0.3418, 0.2026], ["H", 0.8297, 0.8308, 0.8817], ["H", 0.7673, 0.4097, 0.8618], ["H", 0.2544, 0.7807, 0.9125], ["H", 0.3849, 0.5559, 0.9053]]}, "structure_after_r2scan": {"lattice_angstrom": [[10.97, 0.0, 0.0], [-5.485, 9.5, 0.0], [0.0, 0.0, 25.041]], "sites_fractional": [["W", 0.1453, 0.6611, 0.0499], ["S", 0.8123, 0.328, 0.9863], ["S", 0.8126, 0.3279, 0.1119], ["W", 0.3135, 0.9954, 0.0497], ["S", 0.9795, 0.6601, 0.9866], ["S", 0.9785, 0.661, 0.1125], ["W", 0.1451, 0.1611, 0.049], ["S", 0.8128, 0.8274, 0.9863], ["S", 0.8128, 0.8277, 0.1112], ["W", 0.3112, 0.4936, 0.0495], ["S", 0.979, 0.1614, 0.9859], ["S", 0.9792, 0.1613, 0.112], ["W", 0.48, 0.8282, 0.05], ["S", 0.1452, 0.4954, 0.9866], ["S", 0.1447, 0.4934, 0.1123], ["W", 0.4786, 0.3275, 0.0491], ["S", 0.1467, 0.9941, 0.9862], ["S", 0.1454, 0.9945, 0.1118], ["W", 0.6462, 0.6601, 0.0489], ["S", 0.3119, 0.3279, 0.9864], ["S", 0.3114, 0.3267, 0.112], ["W", 0.8134, 0.9953, 0.0487], ["S", 0.4792, 0.6615, 0.9873], ["S", 0.4795, 0.6595, 0.1121], ["W", 0.6454, 0.1619, 0.0491], ["S", 0.3149, 0.8283, 0.9888], ["S", 0.3122, 0.8284, 0.1129], ["W", 0.8127, 0.4948, 0.0492], ["S", 0.479, 0.1613, 0.9863], ["S", 0.4794, 0.162, 0.1123], ["W", 0.9796, 0.8268, 0.049], ["S", 0.6459, 0.4938, 0.9861], ["S", 0.6455, 0.4937, 0.1117], ["W", 0.9788, 0.3274, 0.0491], ["S", 0.6452, 0.9944, 0.9864], ["S", 0.6472, 0.9964, 0.1111], ["O", 0.847, 0.5057, 0.8532], ["O", 0.2536, 0.1082, 0.5524], ["Nd", 0.9022, 0.4804, 0.5426], ["O", 0.9639, 0.3187, 0.264], ["O", 0.6368, 0.3519, 0.5847], ["Al", 0.8012, 0.1582, 0.6094], ["O", 0.4069, 0.7653, 0.455], ["O", 0.6971, 0.6685, 0.2316], ["Al", 0.308, 0.1123, 0.7032], ["Al", 0.4232, 0.9058, 0.49], ["Al", 0.4237, 0.6033, 0.7979], ["Al", 0.3668, 0.0216, 0.3952], ["Nd", 0.175, 0.2471, 0.5934], ["O", 0.3762, 0.8555, 0.5565], ["Al", 0.6818, 0.3346, 0.4026], ["Al", 0.1176, 0.7953, 0.7382], ["O", 0.9502, 0.3718, 0.7694], ["Nd", 0.051, 0.2643, 0.395], ["Al", 0.4653, 0.3428, 0.7946], ["Nd", 0.5871, 0.123, 0.2826], ["O", 0.7464, 0.8045, 0.7443], ["O", 0.4847, 0.9204, 0.7423], ["O", 0.8578, 0.0965, 0.3318], ["Al", 0.7559, 0.1806, 0.4864], ["O", 0.7412, 0.3137, 0.339], ["Nd", 0.641, 0.1657, 0.7308], ["O", 0.4323, 0.8762, 0.246], ["Al", 0.4505, 0.8661, 0.8102], ["O", 0.784, 0.0654, 0.7914], ["O", 0.6235, 0.0307, 0.6087], ["Nd", 0.4699, 0.127, 0.5816], ["O", 0.8405, 0.8369, 0.8405], ["Al", 0.3151, 0.438, 0.4705], ["Al", 0.9803, 0.7433, 0.6363], ["Nd", 0.0801, 0.5497, 0.8351], ["O", 0.166, 0.7551, 0.8939], ["O", 0.2334, 0.9746, 0.7512], ["O", 0.8827, 0.9812, 0.2312], ["O", 0.0884, 0.8478, 0.2593], ["O", 0.4564, 0.1277, 0.6729], ["Al", 0.7313, 0.8864, 0.8031], ["Al", 0.7667, 0.9153, 0.3439], ["O", 0.6124, 0.8436, 0.3061], ["O", 0.5766, 0.0664, 0.4947], ["Al", 0.2383, 0.7256, 0.5984], ["O", 0.6311, 0.4633, 0.3877], ["O", 0.23, 0.0368, 0.3599], ["O", 0.7224, 0.0838, 0.2286], ["O", 0.3271, 0.5212, 0.8714], ["O", 0.0337, 0.4505, 0.3657], ["O", 0.6687, 0.6073, 0.5685], ["O", 0.0044, 0.9812, 0.4316], ["O", 0.843, 0.8825, 0.5172], ["O", 0.0523, 0.2838, 0.8543], ["O", 0.4582, 0.6541, 0.7259], ["Al", 0.5117, 0.7186, 0.4192], ["O", 0.8574, 0.1203, 0.4522], ["O", 0.0402, 0.6736, 0.4929], ["O", 0.3216, 0.2459, 0.8439], ["O", 0.8412, 0.2468, 0.5478], ["Nd", 0.0337, 0.449, 0.6786], ["Nd", 0.6697, 0.4964, 0.2936], ["O", 0.3801, 0.7538, 0.6432], ["Al", 0.2779, 0.8882, 0.2589], ["O", 0.3094, 0.6932, 0.7945], ["Al", 0.8403, 0.9521, 0.4568], ["O", 0.6174, 0.3324, 0.7808], ["O", 0.3554, 0.4384, 0.5396], ["O", 0.2993, 0.3191, 0.4198], ["Nd", 0.2123, 0.9633, 0.8441], ["O", 0.8126, 0.2602, 0.6655], ["Al", 0.0022, 0.9532, 0.267], ["Al", 0.447, 0.3347, 0.3876], ["O", 0.0437, 0.7516, 0.3743], ["Nd", 0.6298, 0.846, 0.217], ["O", 0.1249, 0.1288, 0.2812], ["O", 0.7801, 0.3384, 0.457], ["O", 0.9361, 0.1179, 0.6166], ["O", 0.5407, 0.5282, 0.8043], ["Al", 0.919, 0.4038, 0.3116], ["O", 0.4009, 0.6597, 0.363], ["Nd", 0.0807, 0.8968, 0.5217], ["O", 0.5719, 0.767, 0.5493], ["Al", 0.6879, 0.5042, 0.6213], ["O", 0.496, 0.58, 0.4608], ["O", 0.0442, 0.7299, 0.8], ["O", 0.2635, 0.428, 0.7816], ["O", 0.5582, 0.7924, 0.8274], ["O", 0.1956, 0.3801, 0.6691], ["O", 0.6516, 0.5602, 0.6822], ["O", 0.9087, 0.8768, 0.3293], ["O", 0.6362, 0.3294, 0.2321], ["O", 0.1746, 0.1111, 0.6648], ["O", 0.3556, 0.0707, 0.2599], ["O", 0.4429, 0.9512, 0.3515], ["Al", 0.2849, 0.1512, 0.3], ["O", 0.2231, 0.7369, 0.3023], ["Al", 0.2308, 0.3421, 0.8449], ["Al", 0.5219, 0.5921, 0.5324], ["O", 0.4942, 0.2021, 0.404], ["O", 0.1121, 0.5457, 0.5918], ["Al", 0.9527, 0.2203, 0.794], ["O", 0.16, 0.4406, 0.4599], ["O", 0.3579, 0.2727, 0.7366], ["O", 0.671, 0.8198, 0.6408], ["O", 0.9733, 0.7801, 0.7035], ["Nd", 0.7794, 0.6039, 0.7815], ["O", 0.9165, 0.8418, 0.6059], ["O", 0.0492, 0.1723, 0.7502], ["Nd", 0.1637, 0.6457, 0.4249], ["O", 0.1758, 0.6904, 0.7072], ["O", 0.9076, 0.5515, 0.2878], ["Al", 0.0481, 0.9121, 0.3779], ["Al", 0.4187, 0.7913, 0.316], ["Al", 0.0502, 0.7072, 0.3079], ["O", 0.8728, 0.5628, 0.6266], ["O", 0.4136, 0.9739, 0.8483], ["Al", 0.8872, 0.1377, 0.2607], ["Al", 0.3636, 0.7473, 0.7152], ["O", 0.1407, 0.8116, 0.6041], ["O", 0.3956, 0.6005, 0.263], ["Al", 0.6178, 0.6979, 0.6952], ["Al", 0.5305, 0.8489, 0.6021], ["Al", 0.2173, 0.3068, 0.7272], ["O", 0.6994, 0.8469, 0.4096], ["Nd", 0.9352, 0.9837, 0.687], ["O", 0.4226, 0.3186, 0.3174], ["O", 0.2926, 0.9284, 0.4544], ["Al", 0.7506, 0.7996, 0.5768], ["H", 0.3022, 0.5365, 0.2494], ["H", 0.7587, 0.6706, 0.2038], ["H", 0.3934, 0.5751, 0.3014], ["H", 0.714, 0.3521, 0.2082], ["H", 0.8256, 0.8248, 0.8784], ["H", 0.7716, 0.4088, 0.8516], ["H", 0.265, 0.7889, 0.8994], ["H", 0.3895, 0.5547, 0.9015]]}, "definitions": "The barrier for holes is the channel's valence edge less the insulator's, and that for electrons is the insulator's conduction edge less the channel's. By our own rule, the glass's valence edge passes over one filled level for every 20 anions, which in oxides usually puts it 0.2 to 0.7 eV under the highest, and with nitrogen can put it further. Its conduction edge passes over up to as many empty levels that are spread over fewer than ten atoms.", "run_times": ["r²SCAN and HSE06 on the channel in our DFT code, 2 runs (3 to 12 atoms): 22 to 28 s each on 16 vCPUs (AMD EPYC, Intel Xeon).", "melt, quench and vibrations of the glass with PET-MAD, 6 runs (115 atoms): 969 to 2,540 s each on 4 vCPUs (AMD EPYC, Intel Xeon).", "r²SCAN relaxation of the glass in our DFT code, 6 runs (115 atoms): 91 to 423 s each on 16 vCPUs (AMD EPYC, Intel Xeon).", "levels of the glass in our DFT code, once with HSE06 and twice with dielectric-dependent PBE0, 6 runs (115 atoms): 174 to 506 s each on 16 vCPUs (AMD EPYC, Intel Xeon).", "melt and quench of the film with PET-MAD, 16 runs (137 atoms): 819 to 2,213 s each on 4 vCPUs (AMD EPYC, Intel Xeon).", "relaxation of the sheet on the film with PET-MAD and D3, 16 runs (173 atoms): 257 to 993 s each on 4 vCPUs (AMD EPYC, Intel Xeon).", "r²SCAN+rVV10 relaxation of the stack in our DFT code, 16 runs (173 atoms): 75 to 126 s each on 16 vCPUs (AMD EPYC, Intel Xeon)."]}